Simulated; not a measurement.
{"formula": "In7Br9", "space_group": "Pa-3", "property": "effective masses", "method": {"name": "r²SCAN+rVV10 without spin–orbit coupling or phonons, as the bare bands' conductivity masses, averaged over each edge's carriers at 300 K", "program": "The DFT code and BoltzTraP2 26.3.1", "known_error": "In our tests against HSE06 with spin–orbit coupling, r²SCAN's mean masses were 8% off for the electrons of 12 semiconductors and 13% off for the holes of nine, which were mostly too light."}, "notes": ["The distance to the next band is the least at one k-point, among the states within 0.1 eV of the edge.", "Spin–orbit coupling on its heavy atoms can change the masses markedly.", "Spin–orbit coupling splits a degenerate valence top, and in our tests on nine cubic crystals made the holes' density-of-states mass 1.8 times lighter.", "The remaining notes are on the crystal's structure and ground state.", "The gap of a halide in r²SCAN+rVV10 is typically 25 to 35% too narrow, by our tests."], "values": {"electron_mass_mₑ": 0.84, "electron_density_of_states_mass_mₑ": 0.83, "effective_density_of_conduction_states_at_300_K_per_cm3": 1.9e+19, "conduction_bottom_at": "Γ", "distance_to_the_next_conduction_band_eV": 0.24, "hole_mass_mₑ": 1.4, "hole_density_of_states_mass_mₑ": 2.0, "effective_density_of_valence_states_at_300_K_per_cm3": 7.1e+19, "valence_top_at": "Γ", "distance_to_the_next_valence_band_eV": 0.0}, "structure": {"cell": {"a": 12.559}, "sites": [["In", "4a", 0, 0, 0], ["In", "24d", 0.0699, 0.1746, 0.6822], ["Br", "4b", 0.5, 0.5, 0.5], ["Br", "8c", 0.3295, 0.3295, 0.3295], ["Br", "24d", 0.0475, 0.5531, 0.2978]], "relaxed_in": "r²SCAN+rVV10", "starting_structure": "a calculated one from the Materials Project"}, "ground_state": {"method": "r²SCAN+rVV10", "program": "dft", "energy_above_hull_meV_per_atom": 0, "magnetic_order": "none"}, "notes_on_the_results": {"notes": ["Two bands meet at the valence top, to within 5 meV."]}, "run_times": {"this_property": ["r²SCAN+rVV10 single point with band energies, 6 runs (64 atoms, 2×2×2 k-mesh): from 14 s (bands at 6 k-points) to 6.1 min (bands at 320 k-points) on 16 vCPUs, summing to 15 min.", "BoltzTraP2, band interpolation and Boltzmann transport (64 atoms, 18 bands, 128 irreducible k-points): 4 s on 4 vCPUs (AMD EPYC).", "Together these used 4.1 vCPU-hours."]}}